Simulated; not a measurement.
{"formula": "HgGa4Sb4Te", "space_group": "R3m", "property": "point defect", "of": {"defect": "Ga on Hg's site"}, "method": {"name": "r²SCAN+rVV10 supercell at one k-point, searched from several starting structures in PBEsol, corrected for its size, and set against HSE06's band edges", "program": "VASP 6.6.1, with our DFT code for the band edges and the permittivity, and pydefect 0.10.1 for the correction"}, "notes": ["Charges from +1 to −1 were calculated, in a supercell of 70 atoms whose images lie 11.5 Å apart. There, at one mean-value k-point, away from Γ, VASP relaxed eleven defect structures with PBEsol, and then, with r²SCAN+rVV10, the best at each charge that the defect held. A relaxation stops, often at its first step in the second functional, once it is predicted to gain under 4 meV more in the first or 8 meV in the second, and that gain is counted. One that runs out of steps may have up to 50 meV left. The size correction (after Kumagai and Oba) uses a static permittivity of 15.3 to 15.4 by axis, from our DFT code's perturbation theory with r²SCAN. That functional gives this crystal a direct gap of only 0.22 eV, so the permittivity is a rough one, from a coarse k-mesh that avoids the points of high symmetry.", "The remaining notes are on the crystal's structure and ground state.", "Without spin–orbit coupling, a narrow gap in r²SCAN+rVV10 of a compound of Sb, Te, Hg or Tl can be too wide as well as too narrow.", "With spin–orbit coupling a gap in r²SCAN+rVV10 is usually too narrow, so it needn't be nearer the real one than the gap without."], "caution": "Some of these results are doubtful; see the notes after them.", "values": {"host_band_gap_eV": 0.57, "stable_charges": [1, 0], "transition_levels": [{"charges": "+1/0", "above_valence_band_eV": 0.57, "below_conduction_band_eV": 0.0, "kind": "shallow donor"}], "formation_energy_with_fermi_level_at_valence_band_top_eV": {"+1": -0.22, "0": 0.35, "-1": 1.68}, "formation_energy_with_fermi_level_in_mid_gap_eV": 0.07, "growth_for_these_energies": {"favours_the_defect": "most", "chemical_potentials_from_elements_at_0_K_eV": {"Ga": -0.41, "Hg": 0.0}, "in_equilibrium_with": ["the phases into which the crystal would decompose, in its place", "elemental Hg", "elemental Sb", "solid GaSb from the Materials Project"]}}, "structure": {"cell": {"a": 4.352, "c": 54.059}, "sites": [["Hg", "3a", 0, 0, 0], ["Ga", "3a", 0, 0, 0.196], ["Ga", "3a", 0, 0, 0.3993], ["Ga", "3a", 0, 0, 0.594], ["Ga", "3a", 0, 0, 0.7976], ["Sb", "3a", 0, 0, 0.0502], ["Sb", "3a", 0, 0, 0.245], ["Sb", "3a", 0, 0, 0.4483], ["Sb", "3a", 0, 0, 0.8466], ["Te", "3a", 0, 0, 0.6425]], "relaxed_in": "r²SCAN+rVV10", "starting_structure": "a calculated one, made by putting other elements into a structure from the Materials Project or the Crystallography Open Database and relaxing it with the learned potential PET-OMat"}, "ground_state": {"method": "r²SCAN+rVV10", "program": "our DFT code", "energy_above_hull_meV_per_atom": 15, "magnetic_order": "none"}, "notes_on_the_results": {"notes": ["Aligned by the mean electrostatic potential, HSE06's valence-band top lies 0.16 eV below r²SCAN+rVV10's, and its conduction-band bottom 0.22 eV above r²SCAN+rVV10's, whose gap is 0.20 eV with the supercell's settings. Spin–orbit coupling is left out, and may narrow that gap by up to a few tenths of an eV. Unless it is said below, a deep level stays put while those edges move, so its depth changes by that edge's shift.", "The level (+1/0) is shallow: no deeper state of its electron was found by a search that began in PBEsol, and a hydrogen-like model with a calculated band mass of 0.054 free-electron masses binds it by under 0.01 eV. No negative state was found to be stable in the gap (though the crossing (+1/−1) lies only 0.38 eV inside the conduction band).", "At a charge of +1, it has 3 Te at 2.64 Å and 1 Sb at 2.71 Å, where Hg had 1 Sb at 2.71 Å and 3 Te at 2.83 Å.", "At a charge of −1 it or the atoms near it can rearrange, but the best such structure that was found misses being stable by 0.75 eV where it comes nearest: it has 2 Te at 2.82 Å, 1 Sb at 2.88 Å, 2 Hg at 3.10 Å and 1 Ga at 3.12 Å, where Hg had 1 Sb at 2.71 Å and 3 Te at 2.83 Å (of which 1 Te is now 4.21 Å away), and lies 1.9 Å off the site.", "These energies put the crystal 15 meV per atom above its competing phases of other formulas, which is within the functional's error, so it is taken as level with them, which narrows the chemical potentials' range or fixes them.", "At a charge of −1 the extra electrons spread widely from each of the search's usual starting structures that settled in PBEsol, whose conduction band lies too low. So four distorted starting structures were relaxed again at a k-point where that band lies 0.51 eV higher. The lowest structure that kept those electrons localised was relaxed in r²SCAN+rVV10 at the usual k-point, and kept them there too.", "With the Fermi level less than 0.22 eV above the valence-band top its energy is below zero, so it would form until it had pushed the Fermi level back.", "With so narrow a gap in r²SCAN the bands are far from parabolic, so the band mass is rough, and so is a shallow level's depth. Only the nearest neighbours are listed, so longer bonds may be left out."], "on_the_method": {"known_error": "This sort of defect wasn't checked systematically, but donors' levels deeper than 0.1 eV were 0.4 eV from measured ones on average, and anion vacancies' 0.6 eV; formation energies were 0.5 eV off for Schottky and Frenkel pairs, nearly all in halides, and a like calculation of neutral oxygen vacancies was 0.8 eV off."}}, "run_times": {"this_property": ["Our DFT code, r²SCAN single point, 2 runs (10 atoms): 8 s (49 k-points) and 14 s (169 k-points) on 4 vCPUs (AMD EPYC).", "Our DFT code, r²SCAN single point with band energies, 3 runs (10 atoms, 100 k-points): from 12 s (bands at 3 k-points) to 18 s (bands at 55 k-points) on 4 vCPUs (AMD EPYC), summing to 47 s.", "Our DFT code, HSE06 single point with band energies, 2 runs (10 atoms, 64 k-points, bands at 3 k-points): 2.3 to 2.4 min each on 16 vCPUs (AMD EPYC).", "Our DFT code, r²SCAN single point with band energies (10 atoms, 100 k-points, bands at 4 k-points): 12 s on 4 vCPUs (Intel Xeon 6975P-C).", "Our DFT code, r²SCAN DFPT permittivity and Born charges with their ground state (10 atoms, 25 k-points): 5.8 min on 4 vCPUs (AMD EPYC 9R45).", "Our DFT code, r²SCAN DFPT Γ-point phonons with their ground state (10 atoms, 25 k-points): 52 min on 4 vCPUs (Intel Xeon 6975P-C).", "pydefect, finite-size charge corrections, 11 runs: 2 to 3 s each on 4 vCPUs, summing to 25 s.", "Its runs, timed or not, include those on the perfect crystal, and any on an element, but not those behind its hull of competing phases."]}}